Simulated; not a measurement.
{"formula": "C6H18Cl2N6Pt", "space_group": "P2_1/c", "property": "electric field gradients and quadrupole couplings", "method": {"name": "r²SCAN+rVV10", "program": "dft", "known_error": "In our tests on 74 crystals, 83 quadrupole couplings of various elements lay typically 10% from the measured ones, and within 25% four times in five, though small ones can be far off."}, "notes": ["The gradients are for atoms at rest. Vzz is the tensor's principal value of largest size. A coupling is the size of eQVzz/h, for the isotope's tabulated quadrupole moment Q (Stone, IAEA, INDC(NDS)-0833, 2021). A site's number counts its element's sites in the structure's order.", "Spin–orbit coupling is left out, which can move the gradients at and beside Pt. In our tests it moved some heavy elements' by next to nothing, and Bi's in Bi₂Se₃ by over half.", "Our tests had no ²H, and no ¹⁴N in a molecule. Where water or a CH₃, NH₃ or NH₄ group turns, a measured coupling is an average, and can be far smaller.", "The remaining notes are on the crystal's structure and ground state.", "In a crystal of molecules, the gap in r²SCAN+rVV10 was typically 35 to 45% narrower than by G₀W₀ in our tests."], "values": {"sites": {"Pt": {"Vzz_1e21_V_per_m2": null}, "C1": {"Vzz_1e21_V_per_m2": 1.88, "asymmetry": 0.67}, "C2": {"Vzz_1e21_V_per_m2": 3.24, "asymmetry": 0.18}, "C3": {"Vzz_1e21_V_per_m2": 3.22, "asymmetry": 0.13}, "N1": {"Vzz_1e21_V_per_m2": -8.63, "asymmetry": 0.29, "isotope": "14N", "quadrupole_coupling_size_MHz": 4.27, "highest_NQR_line_MHz": 3.51}, "N2": {"Vzz_1e21_V_per_m2": -5.83, "asymmetry": 0.72, "isotope": "14N", "quadrupole_coupling_size_MHz": 2.88, "highest_NQR_line_MHz": 2.68}, "N3": {"Vzz_1e21_V_per_m2": -10.9, "asymmetry": 0.03, "isotope": "14N", "quadrupole_coupling_size_MHz": 5.4, "highest_NQR_line_MHz": 4.1}, "H1": {"Vzz_1e21_V_per_m2": 3.64, "asymmetry": 0.17, "isotope": "2H", "quadrupole_coupling_size_MHz": 0.252, "highest_NQR_line_MHz": 0.2}, "H2": {"Vzz_1e21_V_per_m2": 3.43, "asymmetry": 0.19, "isotope": "2H", "quadrupole_coupling_size_MHz": 0.237, "highest_NQR_line_MHz": 0.189}, "H3": {"Vzz_1e21_V_per_m2": 3.54, "asymmetry": 0.15, "isotope": "2H", "quadrupole_coupling_size_MHz": 0.245, "highest_NQR_line_MHz": 0.193}, "H4": {"Vzz_1e21_V_per_m2": 2.69, "asymmetry": 0.09, "isotope": "2H", "quadrupole_coupling_size_MHz": 0.186, "highest_NQR_line_MHz": 0.143}, "H5": {"Vzz_1e21_V_per_m2": 2.68, "asymmetry": 0.07, "isotope": "2H", "quadrupole_coupling_size_MHz": 0.185, "highest_NQR_line_MHz": 0.142}, "H6": {"Vzz_1e21_V_per_m2": 2.82, "asymmetry": 0.1, "isotope": "2H", "quadrupole_coupling_size_MHz": 0.195, "highest_NQR_line_MHz": 0.151}, "H7": {"Vzz_1e21_V_per_m2": 2.71, "asymmetry": 0.08, "isotope": "2H", "quadrupole_coupling_size_MHz": 0.187, "highest_NQR_line_MHz": 0.144}, "H8": {"Vzz_1e21_V_per_m2": 2.73, "asymmetry": 0.07, "isotope": "2H", "quadrupole_coupling_size_MHz": 0.189, "highest_NQR_line_MHz": 0.145}, "H9": {"Vzz_1e21_V_per_m2": 2.7, "asymmetry": 0.08, "isotope": "2H", "quadrupole_coupling_size_MHz": 0.186, "highest_NQR_line_MHz": 0.144}, "Cl": {"Vzz_1e21_V_per_m2": 19.1, "asymmetry": 0.19, "Vzz_axis": "towards a neighbouring Pt", "isotope": "35Cl", "quadrupole_coupling_size_MHz": 37.8, "highest_NQR_line_MHz": 19.0}}}, "structure": {"cell": {"a": 8.263, "b": 5.868, "c": 12.956, "beta": 105.84}, "sites": [["Pt", "2a", 0, 0, 0], ["C", "4e", 0.1918, 0.1512, 0.2201], ["C", "4e", 0.3347, 0.2357, 0.4065], ["C", "4e", 0.3989, 0.0427, 0.7579], ["N", "4e", 0.1172, 0.5246, 0.7575], ["N", "4e", 0.15, 0.1944, 0.1165], ["N", "4e", 0.3042, 0.2214, 0.7925], ["H", "4e", 0.0459, 0.6279, 0.7006], ["H", "4e", 0.1653, 0.5919, 0.8316], ["H", "4e", 0.1817, 0.1484, 0.596], ["H", "4e", 0.2162, 0.2137, 0.4272], ["H", "4e", 0.3271, 0.6156, 0.2391], ["H", "4e", 0.3975, 0.1171, 0.9505], ["H", "4e", 0.4132, 0.0846, 0.4319], ["H", "4e", 0.4346, 0.0957, 0.6863], ["H", "4e", 0.5135, 0.0128, 0.822], ["Cl", "4e", 0.2154, 0.7432, 0.0126]], "relaxed_in": "r²SCAN+rVV10", "starting_structure": "a measured one from the Crystallography Open Database"}, "ground_state": {"method": "r²SCAN+rVV10", "program": "dft", "energy_above_hull_meV_per_atom": 145, "magnetic_order": "none"}, "notes_on_the_results": {"notes": ["In 10²¹ V/m², Vzz comes out as −22.3 (asymmetry 0.33) at Pt. That isn't given as a value, since it's what is left of large parts that cancel, on which our codes have disagreed.", "By Löwdin's projections, Cl's p orbital along the axis of Vzz holds 1.62 electrons, and the two across it 1.95 each on average. These counts move charge from anions to cations, so they compare only between sites with like neighbours, and to about 0.03 electron. In our tests such counts followed large changes of a gradient, but not always those of about 10%."]}, "run_times": {"this_property": ["r²SCAN+rVV10 single point with electric field gradients (66 atoms, 72 k-points): 13 s on 16 vCPUs (AMD EPYC).", "r²SCAN+rVV10 single point (66 atoms, 72 k-points): 52 s on 16 vCPUs (Intel Xeon).", "Together these used 17 vCPU-minutes."]}}